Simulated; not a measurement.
{"formula": "UAl3", "space_group": "Pm-3m", "property": "relaxed structure and ground state", "method": {"name": "PBE", "program": "VASP 6.6.1", "in_general": "The crystal is relaxed with density functional theory in VASP, a plane-wave PAW code, using PBE, a GGA functional, with spin. DFT starts from a learned potential's guess (PET-MAD or PET-OMat) where that lies near the starting structure, and from the starting structure too where the guess goes far. A few collinear magnetic orders are tried wherever a moment survives, and the relaxation keeps the starting symmetry unless such an order lowers it. All this is at 0 K, for perfectly ordered crystals, without zero-point energy, spin–orbit coupling, a Hubbard U or long-range dispersion forces. VASP gives the energies, forces and stresses, and our own optimiser moves the atoms and the cell, with the stress corrected for the finite cutoff.", "caveats": ["The moments on uranium are the spins alone, without the orbital moment, which opposes the spin and is usually as large or larger. The real moments on uranium, and their order, may be quite different, and in many such metals they vanish.", "Spin–orbit coupling, which is left out, splits the 5f bands of uranium, and DFT can miss strong correlation in them, so the real states at the Fermi level may be quite different."]}, "notes": ["The moments on uranium are the spins alone, without the orbital moment, which opposes the spin and is usually as large or larger. The real moments on uranium, and their order, may be quite different, and in many such metals they vanish.", "Uranium has no stable isotope, so this crystal is radioactive."], "caution": "Some of these results are doubtful; see the notes after them.", "values": {"volume_Å3_per_atom": 19.51, "density_g_per_cm3": 6.79, "formation_energy_eV_per_atom": -0.157, "band_gap_eV": 0.0, "magnetic_order": "antiferromagnetic", "net_spin_moment_μB_per_formula_unit": 0.0, "largest_atomic_spin_moment_μB": 2.05}, "structure": {"cell": {"a": 4.273}, "sites": [["U", "1a", 0, 0, 0], ["Al", "3c", 0, 0.5, 0.5]], "relaxed_in": "PBE", "starting_structure": "a calculated one from the Materials Project", "before_relaxation": {"space_group": "Pm-3m", "cell": {"a": 4.28}, "sites": [["U", "1a", 0, 0, 0], ["Al", "3c", 0, 0.5, 0.5]]}}, "notes_on_the_results": {"notes": ["Relaxed UAl₃: space group Pm-3m, 4 atoms in the primitive cell, 19.51 Å³ per atom, 6.79 g/cm³", "Neighbours: U has 12 Al at 3.02 Å [cuboctahedron]. Al has 4 U at 3.02 Å and 8 Al at 3.02 Å [cuboctahedron].", "Formation energy: −0.157 eV per atom, from α-U (space group Cmcm) and fcc Al (space group Fm-3m).", "Magnetism: antiferromagnetic, with no net moment. Spins are opposed in all of the U–U pairs at 4.27 Å and in none at 6.04 Å. The spins form alternating (111) layers, 2.5 Å apart. The moments within atomic spheres, whose radii are about 0.4 of each atom's shortest bond and so grow with it, are U ±2.05 μB.", "This is the lowest state found from five collinear starts. On the structure relaxed from parallel spins, rougher runs with fewer k-points give the states these energies in meV per U, by the share of U–U pairs that are opposed: this order (all at 4.26 Å), −86; 2/3 at 4.26 Å, −21; 1/3 at 4.26 Å, −0.3; parallel, 0. With each relaxed and with the full k-points, this state lies 86 meV per U below parallel spins. The list leaves out the state without moments, which lies at +137.", "The fillings of the 5f orbitals in these states weren't compared, so some of the difference between them may not be a coupling of the spins. A test from parallel spins can end in the filling that they have here, and so can't rule that out.", "Band gap (PBE): none, so it is a metal. The density of states at the Fermi level, averaged over about 0.1 eV, is 1.40 per eV per atom. Spin–orbit coupling, which is left out, splits the 5f bands of uranium, and DFT can miss strong correlation in them, so the real states at the Fermi level may be quite different."]}, "run_times": {"this_calculation": ["VASP, PBE single point, 8 runs: from 6 s (4 atoms, 500 k-points, light settings) to 41 s (8 atoms, 250 k-points, spin-polarised, light settings) on 16 vCPUs, summing to 2.7 min.", "The learned potential PET-OMat, finite-difference Hessian to precondition DFT's relaxation, 3 runs: from 6 s (8 atoms) to 13 s (4 atoms) on 4 vCPUs, summing to 27 s.", "VASP, PBE relaxation, 3 runs (spin-polarised, 2 steps): from 34 s (4 atoms, 256 k-points) to 1.7 min (8 atoms, 7×7×7 k-mesh) on 16 vCPUs, summing to 3.3 min.", "VASP, PBE single point with band energies (8 atoms, 7×7×7 k-mesh, bands at 47 k-points, spin-polarised): 86 s on 16 vCPUs (AMD EPYC).", "Together these used 2.0 vCPU-hours."]}}